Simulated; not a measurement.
{"formula": "Cs8Ga5H15", "space_group": "Fd-3", "property": "elastic stiffness", "method": {"name": "r²SCAN, from the stresses under strains of about 1% with the atoms relaxed, at 0 K", "program": "dft", "known_error": "In our tests of r²SCAN on semiconductors and insulators without moments, the bulk modulus was typically 6% from the measured one (167 crystals), and the shear modulus 4%, mostly too high (57)."}, "notes": ["The constants are the independent ones, in Voigt's notation.", "The first three moduli are a polycrystal's, as Hill's means of Reuss's and Voigt's bounds, and they give the sound speeds and the Debye temperature. The hydrostatic bulk modulus is a single crystal's, in the limit of zero pressure. The minimum conductivity is Cahill's estimate of what vibrations alone would carry in the same solid fully disordered, at high temperature, and isn't the crystal's.", "An elastically stable crystal can still have unstable vibrations.", "The remaining notes are on the crystal's structure and ground state.", "The gap in r²SCAN is typically 20 to 30% too narrow, by our tests."], "values": {"bulk_modulus_GPa": 12.2, "shear_modulus_GPa": 8.2, "young_modulus_GPa": 20.2, "poisson_ratio": 0.22, "elastically_stable": true, "elastic_constants_GPa": {"C11": 20.0, "C12": 8.3, "C44": 10.4}, "density_g_per_cm3": 3.68, "hydrostatic_bulk_modulus_GPa": 12.2, "bulk_modulus_bounds_GPa": [12.2, 12.2], "shear_modulus_bounds_GPa": [7.9, 8.6], "universal_anisotropy_index": 0.43, "bulk_over_shear_modulus": 1.48, "young_moduli_along_x_y_z_GPa": [15.1, 15.1, 15.1], "linear_compressibilities_along_x_y_z_per_TPa": [27.3, 27.3, 27.3], "longitudinal_sound_speed_km_per_s": 2.51, "transverse_sound_speed_km_per_s": 1.5, "mean_sound_speed_km_per_s": 1.66, "debye_temperature_K": 173, "minimum_lattice_thermal_conductivity_W_per_m_K": 0.38}, "structure": {"origin_choice": 2, "cell": {"a": 17.268}, "sites": [["Cs", "16c", 0, 0, 0], ["Cs", "48f", 0.4496, 0.125, 0.125], ["Ga", "8a", 0.125, 0.125, 0.125], ["Ga", "32e", 0.2082, 0.2082, 0.2082], ["H", "8b", 0.625, 0.625, 0.625], ["H", "16d", 0.5, 0.5, 0.5], ["H", "96g", 0.0451, 0.0572, 0.3015]], "relaxed_in": "r²SCAN", "starting_structure": "a measured one, of the deuterated compound, from the Crystallography Open Database"}, "ground_state": {"method": "r²SCAN", "program": "dft", "energy_above_hull_meV_per_atom": 0, "magnetic_order": "none"}, "run_times": {"this_property": ["r²SCAN relaxation in a fixed cell for the elastic constants, 3 runs (56 atoms, 16 k-points): from 9 s (1 step) to 56 s (6 steps) on 16 vCPUs (AMD EPYC), summing to 2.0 min."]}}